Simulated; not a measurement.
{"formula": "CsYTe4", "space_group": "P4/nbm", "property": "orbital make-up of the electronic states", "method": {"name": "r²SCAN+rVV10, with Löwdin's projections of the states", "program": "our DFT code", "known_error": "In our tests on 61 crystals, our DFT code and VASP agreed within 0.05 eV on a centre and 1 point on a share nine times in ten, but another choice of orbitals often changes a share by 10 to 60% of itself, and typically moves a centre by 0.1 eV, or by 0.3 for an early metal's d and 0.7 for a metal's p."}, "notes": ["Our DFT code projects the states on free atoms' orbitals, made orthogonal by Löwdin's method, and our own script averages over energy, so counts and shares are approximate.", "A shell's centre is the mean energy of the middle 80% of its filled states, over all its element's atoms, and its marks are the means around their 10% and 90% points. Its count includes its share of the bonds, so a formally empty shell has one too.", "Energies are from the valence-band top, and states are counted down to −17 eV. A shell may have gaps between its marks, so its centre is a mean and needn't be a level. Weight in a distant band can pull a mark far out, and the centre too.", "The shares of the highest filled and the lowest empty state are means over any states that are degenerate with them. Those within 0.3 eV can differ, since a flatter band nearby can outweigh that state.", "The rest of the states lies in shells that aren't named, such as most elements' outer s, or in no orbital, as between the atoms. Most metals' empty p shells aren't projected on, so their neighbours' counts and shares take in part of that weight.", "The empty d shell of Cs isn't projected on, so the other atoms' shares take in part of that weight.", "The d shell of Y is wide enough to take in part of the neighbours' states, so its weight in the filled states can be too high.", "These states are calculated without spin–orbit coupling, which would split Cs 5p and Te 5p."], "caution": "The crystal's structure or ground state is in some doubt; see the notes after the results.", "values": {"filled_shells": {"Cs 5p": {"electrons_per_atom": 6.0, "centre_eV": -9.45, "lower_mark_eV": -9.7, "upper_mark_eV": -9.3}, "Y 4d": {"electrons_per_atom": 1.9, "centre_eV": null, "lower_mark_eV": null, "upper_mark_eV": -1.3}, "Te 5s": {"electrons_per_atom": 1.8, "centre_eV": -11.52, "lower_mark_eV": -12.9, "upper_mark_eV": -9.0}, "Te 5p": {"electrons_per_atom": 4.4, "centre_eV": -3.01, "lower_mark_eV": -5.4, "upper_mark_eV": -1.4}}, "shares_within_0.3_eV_of_the_valence_band_top_percent": {"Te 5p": 84, "Y 4d": 15, "the rest": 1}, "shares_within_0.3_eV_of_the_conduction_band_bottom_percent": {"Te 5p": 64, "Y 4d": 22, "Te 5s": 7, "the rest": 8}, "shares_of_the_highest_filled_state_percent": {"Te 5p": 84, "Y 4d": 15, "the rest": 1}, "shares_of_the_lowest_empty_state_percent": {"Te 5p": 60, "Y 4d": 23, "Te 5s": 10, "the rest": 7}}, "structure": {"origin_choice": 2, "cell": {"a": 6.856, "c": 9.4}, "sites": [["Cs", "2a", 0.25, 0.25, 0], ["Y", "2b", 0.25, 0.25, 0.5], ["Te", "8m", 0.1055, 0.8945, 0.3063]], "relaxed_in": "r²SCAN+rVV10", "starting_structure": "a calculated one, made by putting other elements into a structure from the Materials Project or the Crystallography Open Database and relaxing it with the learned potential PET-OMat"}, "ground_state": {"method": "r²SCAN+rVV10", "program": "our DFT code", "energy_above_hull_meV_per_atom": 0, "magnetic_order": "none"}, "notes_on_the_results": {"notes": ["Part of Y 4d lies far down, among the s bands, which pull its lower mark down to −10.0 eV, and can pull its centre too, which comes out at −3.32 eV, so neither is given as a value.", "The highest energy at which Cs 5p holds most of the states is −9.23 eV, and the next band begins 3.80 eV above that.", "The remaining notes are on the crystal's structure and ground state.", "In r²SCAN+rVV10, a gap as narrow as this crystal's is often half the real one, or less."]}, "run_times": {"this_property": ["Our DFT code, r²SCAN+rVV10 single point with density of states (12 atoms, 75 k-points, 384-point k-mesh for the density of states): 47 s on 16 vCPUs (Intel Xeon)."]}}